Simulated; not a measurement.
{"material": "amorphous Ge₄₃Se₃₆Te₂₁", "family": "infrared chalcogenide glasses", "design": {"base": "Ge", "second": "Se", "second_percent": 36, "third": "Te", "third_percent": 21, "fourth": null, "fourth_percent": 0}, "nominal_atomic_percent": {"Ge": 43.0, "Se": 36.0, "Te": 21.0}, "method": "One cell of this glass, which learned potentials quenched from the melt and DFT then relaxed. One cell's values scatter about the glass's. The melts were cooled under a load, which was chosen to bring six trial glasses near their measured densities. So fast a quench leaves more disorder than a real glass has, and the composition may really crystallise or unmix. VASP then calculated the cells in r²SCAN+rVV10 at one k-point, without spin. A cell counts as relaxed if no force is over 0.15 eV/Å. A learned potential proposes how the ions follow a strain or a field, and directions in which it slides are pinned. That can leave one cell's modulus a fifth too high. The moduli are Voigt's averages, an upper bound. Neighbours are counted within 0.4 Å of the sum of their covalent radii but not across four-membered rings, and their means are over the atoms. The mean bond length averages each kind of bond's median. The formation energy is from the elements' crystals and molecules, whose runs had their own cutoff and k-meshes, with no correction. The electrons' responses are plain r²SCAN's. The spectrum is of independent electrons on a finer mesh, with the empty bands raised by HSE06's shift. Tauc's line is fitted where α is 100,000 to 400,000 per cm. The index is at 1550 nm, from that spectrum alone. The index leaves out the defects' absorption, below the Tauc gap or under 0.25 eV in r²SCAN. A nearly gapless cell's index can be a fifth from the others'.", "check_against_measurements": {"summary": "Against measurements on chalcogenide films and glasses, this method's mean error, and its root-mean-square error in a change, were: density 3% low and 4% (32 cases, and 1 with no value); Young's modulus 14% low and 20% (32 cases); index 7% high and 11% (18 cases); dielectric constant κ 4% high and 24% (8 cases, and 2 with no value); Tauc gap 22% low and 29% (27 cases). Over amorphous materials of all sorts, they were 1% high and 2% for 50 bond lengths, and 1% high and 13% for 53 coordination numbers. Between like materials the Tauc gap did no better than predicting no change. There were too few cases to judge dielectric constant κ. No formation energy or thermal conductivity was compared.", "properties": {"density": {"bar": "met", "least_change_taken_as_resolved": "10%"}, "Young's modulus": {"bar": "missed, with an error in a change of 20%, against a bar of 13% and 44% for predicting no change", "least_change_taken_as_resolved": "22%"}, "refractive index": {"bar": "missed, with an error in a change of 11%, against a bar of 3.5% and 22% for predicting no change", "least_change_taken_as_resolved": "13%"}, "mean bond length": {"bar": "missed, with an error in a change of 2.7% among films, against a bar of 2% and 22% for predicting no change", "least_change_taken_as_resolved": "4%"}, "mean coordination number": {"bar": "missed, with an error in a change of 13% (15% among films), against a bar of 10% and 69% for predicting no change", "least_change_taken_as_resolved": "17%"}}, "failed": {"Tauc gap, between like materials": "an error in a change of 29%, against a bar of 9% and 24% for predicting no change"}}, "atoms_in_the_cell": {"Ge": 43, "Se": 36, "Te": 21}, "density_g_per_cm3": 4.783, "youngs_modulus_gpa": 20.042, "mean_coordination": 2.8, "mean_bond_length_angstrom": 2.505, "formation_energy_ev_per_atom": -0.086, "static_dielectric_constant": 14.589, "refractive_index": 3.229, "tauc_gap_ev": 1.212, "bulk_modulus_gpa": 15.52, "shear_modulus_gpa": 7.8, "electronic_dielectric_constant": 9.234, "hse06_gap_between_levels_at_gamma_ev": 1.201, "failures": [], "structure_from_the_learned_potential": {"cubic_cell_side_angstrom": 14.346, "positions_angstrom": {"Ge": [[0.994, 1.295, 4.654], [1.081, 4.749, 8.34], [1.734, 8.283, 5.001], [8.229, 4.695, 10.148], [6.127, 5.328, 6.334], [6.829, 11.095, 7.393], [8.079, 8.222, 13.614], [8.637, 8.484, 5.934], [0.704, 0.298, 0.517], [8.988, 1.736, 11.26], [1.112, 1.241, 8.403], [6.689, 9.871, 2.95], [5.186, 11.402, 14.271], [7.432, 13.107, 2.331], [9.791, 4.867, 6.328], [2.078, 9.077, 11.815], [13.679, 9.346, 0.251], [8.587, 1.814, 1.423], [2.109, 2.336, 11.885], [7.253, 4.296, 13.89], [0.921, 5.946, 13.335], [10.953, 0.792, 7.375], [13.458, 2.678, 5.548], [7.39, 2.515, 7.353], [10.658, 11.242, 12.305], [4.217, 11.915, 10.358], [4.381, 0.112, 9.912], [12.429, 7.642, 11.805], [13.41, 10.961, 2.188], [12.107, 8.714, 5.161], [10.602, 7.773, 10.101], [8.825, 11.677, 0.827], [4.268, 8.872, 9.421], [1.753, 4.678, 4.599], [7.093, 0.094, 7.711], [5.15, 9.461, 6.214], [9.712, 4.405, 14.013], [12.368, 7.233, 14.226], [6.567, 14.293, 13.016], [13.098, 8.209, 7.355], [14.247, 13.794, 3.513], [11.286, 11.827, 8.13], [13.603, 14.153, 11.494]], "Se": [[2.14, 0.285, 6.491], [10.519, 3.152, 1.522], [11.256, 2.013, 5.151], [8.616, 0.485, 3.372], [0.096, 6.488, 11.127], [9.535, 2.66, 8.458], [6.592, 11.873, 4.181], [8.889, 9.67, 2.107], [6.804, 3.28, 11.766], [6.96, 14.274, 10.131], [9.041, 13.625, 6.684], [6.406, 8.085, 4.508], [4.467, 7.532, 7.496], [6.118, 10.397, 9.819], [7.701, 3.497, 5.218], [0.663, 13.614, 9.605], [11.057, 12.129, 0.284], [13.489, 5.201, 0.375], [4.926, 9.538, 1.376], [5.275, 13.053, 7.101], [2.603, 10.568, 9.166], [2.724, 4.078, 6.661], [8.896, 0.538, 13.76], [0.061, 12.87, 13.267], [2.903, 6.59, 3.793], [13.706, 4.899, 4.747], [8.111, 6.519, 7.401], [3.382, 11.29, 12.675], [1.034, 7.505, 7.169], [5.907, 3.968, 8.46], [12.938, 0.473, 1.881], [2.568, 2.846, 9.538], [13.621, 2.762, 8.012], [3.954, 7.542, 11.287], [3.636, 0.598, 12.337], [6.512, 2.937, 1.36]], "Te": [[13.492, 10.373, 8.629], [11.147, 13.49, 10.81], [13.594, 12.385, 5.635], [8.167, 7.278, 11.08], [2.35, 2.726, 2.995], [9.94, 6.777, 0.684], [11.791, 6.159, 8.344], [2.974, 4.362, 13.279], [3.092, 10.458, 4.956], [9.616, 9.968, 9.076], [13.872, 2.287, 12.227], [1.769, 8.174, 0.151], [5.207, 13.828, 1.132], [13.255, 10.115, 12.096], [1.521, 12.286, 2.07], [7.455, 11.488, 12.894], [10.726, 4.03, 11.705], [10.34, 7.007, 4.341], [11.144, 11.142, 5.144], [6.143, 6.545, 0.099], [13.995, 8.463, 3.385]]}}, "structure_relaxed_by_dft": {"cubic_cell_side_angstrom": 14.425, "positions_angstrom": {"Ge": [[1.149, 1.251, 4.684], [1.355, 4.736, 8.406], [1.917, 8.346, 4.836], [8.07, 4.837, 10.498], [6.304, 5.229, 6.319], [6.892, 11.188, 7.606], [7.599, 8.402, 13.62], [8.879, 8.533, 6.075], [0.634, 0.293, 0.379], [8.836, 1.979, 11.71], [1.211, 1.164, 8.442], [6.709, 10.093, 3.045], [4.747, 11.886, 0.099], [7.688, 13.347, 2.56], [10.141, 4.98, 6.381], [1.777, 8.997, 11.402], [13.672, 9.361, 14.405], [8.865, 2.019, 1.668], [2.027, 2.241, 11.909], [7.252, 4.517, 14.339], [0.728, 5.852, 13.261], [11.087, 0.961, 7.63], [13.709, 2.666, 5.564], [7.523, 2.56, 7.593], [10.498, 11.196, 12.299], [4.025, 11.818, 10.472], [4.282, 14.34, 10.056], [12.216, 7.475, 11.586], [13.546, 11.062, 1.918], [12.316, 8.782, 4.921], [10.286, 7.071, 9.873], [8.816, 11.866, 0.899], [4.287, 8.838, 9.371], [1.955, 4.707, 4.593], [7.184, 0.167, 8.047], [5.289, 9.604, 6.247], [9.701, 4.731, 14.306], [12.333, 7.284, 14.057], [6.535, 0.193, 13.514], [13.347, 8.198, 7.097], [14.409, 13.872, 3.498], [11.27, 11.638, 8.132], [13.565, 14.099, 11.485]], "Se": [[2.241, 0.195, 6.55], [10.686, 3.515, 1.679], [11.5, 1.986, 5.273], [9.186, 0.516, 3.461], [14.226, 6.178, 11.084], [9.721, 2.919, 8.561], [6.816, 12.058, 4.377], [8.889, 9.852, 2.169], [6.71, 3.361, 12.281], [6.812, 14.344, 10.418], [9.185, 13.775, 7.093], [6.484, 8.261, 4.545], [4.721, 7.603, 7.432], [6.063, 10.421, 9.972], [7.62, 3.259, 5.367], [0.688, 13.626, 9.659], [11.046, 12.12, 0.17], [13.443, 5.302, 0.394], [4.958, 9.833, 1.492], [5.417, 13.21, 7.262], [2.697, 10.554, 8.873], [2.943, 4.07, 6.643], [9.005, 0.742, 14.038], [14.34, 12.856, 13.315], [3.093, 6.61, 3.69], [13.983, 4.856, 4.667], [8.316, 6.479, 7.383], [3.162, 10.822, 12.474], [1.222, 7.514, 6.96], [5.979, 4.074, 8.585], [13.038, 0.498, 1.942], [2.71, 2.716, 9.592], [13.919, 2.8, 8.022], [3.602, 7.296, 10.956], [3.474, 0.46, 12.467], [6.794, 3.163, 1.819]], "Te": [[13.671, 10.373, 8.397], [11.134, 13.42, 10.748], [13.796, 12.388, 5.609], [7.512, 7.36, 11.203], [2.604, 2.671, 3.091], [9.896, 7.22, 0.58], [12.231, 6.052, 8.051], [2.818, 4.303, 13.29], [3.185, 10.565, 4.955], [9.729, 9.585, 8.944], [13.824, 2.196, 12.097], [1.651, 8.173, 14.13], [5.482, 14.252, 1.635], [13.052, 10.045, 11.919], [1.574, 12.464, 1.894], [7.234, 11.873, 13.224], [10.635, 4.11, 12.016], [10.535, 7.028, 4.3], [11.344, 11.246, 5.001], [6.031, 6.679, 0.568], [14.28, 8.582, 3.174]]}}, "run_times": ["melt and quench on a learned NEP in LAMMPS, and an anneal on PET-MAD-S 1.6, 6 runs (100 atoms): 867 to 909 s each on 4 vCPUs (AMD EPYC).", "r²SCAN+rVV10 relaxation in VASP, 6 runs (100 atoms): 350 to 909 s each on 16 vCPUs (AMD EPYC, Intel Xeon).", "r²SCAN response to a field in VASP, 4 runs (100 atoms): 2,441 to 3,490 s each on 16 vCPUs (AMD EPYC).", "r²SCAN+rVV10 force constants in VASP, 4 runs (100 atoms): 397 to 622 s each on 16 vCPUs (AMD EPYC, Intel Xeon).", "r²SCAN+rVV10 elastic constants in VASP, 6 runs (100 atoms): 704 to 1,250 s each on 16 vCPUs (AMD EPYC, Intel Xeon).", "HSE06 levels in VASP, 4 runs (100 atoms): 174 to 242 s each on 16 vCPUs (AMD EPYC, Intel Xeon).", "r²SCAN optical spectrum in VASP, 4 runs (100 atoms): 575 to 858 s each on 16 vCPUs (AMD EPYC)."]}